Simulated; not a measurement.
{"formula": "ZnS", "space_group": "P3m1", "property": "large polarons", "method": {"name": "r²SCAN, by Fröhlich's model and Feynman's solution of it, from the band masses, the Born charges and the vibrations at Γ", "program": "dft", "known_error": "In our tests on six simple semiconductors and halides, the electrons' coupling lay within 20% of the value that follows from measurements in five (listed by Devreese, arXiv:cond-mat/0004497) and was half of it in CuCl (whose measured phonon we took from memory), and holes, edges of d or f bands and compounds of Pb, Bi or Po weren't tested."}, "notes": ["Masses are in electron masses, at the polar phonons' energy from each band edge, and α is the Fröhlich coupling. The model leaves out short-range forces, which can trap a carrier whatever its α.", "The remaining notes are on the crystal's structure and ground state.", "The gap in r²SCAN is typically 20 to 30% too narrow, by our tests."], "values": {"electron_frohlich_coupling": 0.534, "electron_polaron_binding_meV": 23, "electron_polaron_mass_m_e": 0.22, "hole_frohlich_coupling": 1.12, "hole_polaron_binding_meV": 48, "hole_polaron_mass_m_e": 1.3, "mean_longitudinal_polar_phonon_meV": 42}, "structure": {"cell": {"a": 3.81, "c": 24.91}, "sites": [["Zn", "1a", 0, 0, 0], ["Zn", "1a", 0, 0, 0.2504], ["Zn", "1a", 0, 0, 0.6253], ["Zn", "1b", "1/3", "2/3", 0.1251], ["Zn", "1b", "1/3", "2/3", 0.3755], ["Zn", "1b", "1/3", "2/3", 0.7502], ["Zn", "1c", "2/3", "1/3", 0.5004], ["Zn", "1c", "2/3", "1/3", 0.8751], ["S", "1a", 0, 0, 0.0937], ["S", "1a", 0, 0, 0.3442], ["S", "1a", 0, 0, 0.719], ["S", "1b", "1/3", "2/3", 0.2189], ["S", "1b", "1/3", "2/3", 0.4691], ["S", "1b", "1/3", "2/3", 0.8439], ["S", "1c", "2/3", "1/3", 0.594], ["S", "1c", "2/3", "1/3", 0.9688]], "relaxed_in": "r²SCAN", "starting_structure": "a calculated one from the Materials Project"}, "ground_state": {"method": "r²SCAN", "program": "dft", "energy_above_hull_meV_per_atom": 0, "magnetic_order": "none"}, "notes_on_the_results": {"notes": ["ε∞ is 5.42 and ε₀ is 8.50, and 1/ε∞ − 1/ε₀, as a mean over directions, is 0.0668. The longitudinal polar modes that screen most lie at about 42 meV.", "Electrons, at Γ: the conductivity mass is 0.20, and α uses ⟨√m⟩² = 0.20. Summed over the polar modes, α is 0.53, and with a mean phonon of 42 meV the length √(ħ/2mω) is 21.2 Å. The polaron is bound by 22.8 meV, and its mass is 0.22.", "Holes, at Γ: the conductivity mass is 1.0, and α uses ⟨√m⟩² = 0.87, over 3 bands. Summed over the polar modes, α is 1.12, and with a mean phonon of 42 meV the length √(ħ/2mω) is 10.2 Å. The polaron is bound by 48.1 meV, and its mass is 1.3. By direction and band, the masses run from about 0.21 to 2.5 or more, so one mass stands for them only roughly.", "Each band within 0.12 eV of an edge is calculated out to 0.4 Å⁻¹ from it, and interpolated smoothly between the calculated directions. The conductivity mass is from the carriers' mean squared speed in those bands, by Boltzmann's weights. Their kT is set to two fifths of the phonons' energy, so that a parabolic band's current would be carried at that energy.", "For the coupling and the range of masses, a band is taken as a parabola in each direction, which understates α and the polaron's mass where it flattens further out. Where it doesn't reach the phonons' energy, the parabola is fitted where it comes nearest to that, and is rough. In the coupling, a split-off band counts by its Boltzmann factor at 300 K, or is left out if it's over 0.04 eV away and flat in some direction. A polaron's mass is the conductivity mass times the factor that Feynman's whole solution gives for the ellipsoid that best fits its band."]}, "run_times": {"this_property": ["r²SCAN DFPT Γ-point phonons, permittivity and Born charges with their ground state (16 atoms, 98 k-points, further k-points of its own for the field's response): 89 s on 16 vCPUs (AMD EPYC).", "r²SCAN single point with band energies (16 atoms, 36 k-points, bands at 56 k-points): 12 s on 16 vCPUs (AMD EPYC).", "Together these used 27 vCPU-minutes."]}}